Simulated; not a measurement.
{"formula": "YZr2Ga", "space_group": "Cmcm", "property": "electric field gradients and quadrupole couplings", "method": {"name": "r²SCAN", "program": "dft", "known_error": "In our tests on 74 crystals, 83 quadrupole couplings of various elements lay typically 10% from the measured ones, and within 25% four times in five, though small ones can be far off."}, "notes": ["The gradients are for atoms at rest. Vzz is the tensor's principal value of largest size. A coupling is the size of eQVzz/h, for the isotope's tabulated quadrupole moment Q (Stone, IAEA, INDC(NDS)-0833, 2021). A site's number counts its element's sites in the structure's order."], "caution": "Some of these results are doubtful; see the notes after them.", "values": {"sites": {"Y": {"Vzz_1e21_V_per_m2": -1.28, "asymmetry": 0.05}, "Zr1": {"Vzz_1e21_V_per_m2": -7.26, "asymmetry": 0.81, "isotope": "91Zr", "quadrupole_coupling_size_MHz": 30.9, "highest_NQR_line_MHz": 8.43}, "Zr2": {"Vzz_1e21_V_per_m2": -6.31, "asymmetry": 0.99, "isotope": "91Zr", "quadrupole_coupling_size_MHz": 26.9, "highest_NQR_line_MHz": 7.12}, "Ga": {"Vzz_1e21_V_per_m2": 1.69, "asymmetry": 0.61, "Vzz_axis": "along c", "isotope": "69Ga", "quadrupole_coupling_size_MHz": 7.0, "highest_NQR_line_MHz": 3.71}}}, "structure": {"cell": {"a": 4.311, "b": 20.79, "c": 4.228}, "sites": [["Y", "4c", 0, 0.1938, 0.25], ["Zr", "4c", 0, 0.5562, 0.25], ["Zr", "4c", 0, 0.941, 0.25], ["Ga", "4c", 0, 0.3416, 0.25]], "relaxed_in": "r²SCAN", "starting_structure": "a calculated one from the Alexandria database"}, "ground_state": {"method": "r²SCAN", "program": "dft", "energy_above_hull_meV_per_atom": 44, "magnetic_order": "none"}, "notes_on_the_results": {"notes": ["By Löwdin's projections, Ga's p orbital along the axis of Vzz holds 0.90 electrons, and the two across it 0.94 each on average. These counts move charge from anions to cations, so they compare only between sites with like neighbours, and to about 0.03 electron. In our tests an imbalance of under 0.2 electron followed the gradient poorly.", "At Y, Zr1 and Zr2, a coarser mesh of k-points may change the gradient by up to a quarter, or by 0.04 × 10²¹ V/m² where it is small.", "Where the asymmetry is near 1, Vzz's sign and axis say little."]}, "run_times": {"this_property": ["r²SCAN single point with electric field gradients, 2 runs (8 atoms): 11 s (990 k-points) and 22 s (2,160 k-points) on 16 vCPUs (AMD EPYC).", "r²SCAN single point (8 atoms, 480 k-points): 27 s on 4 vCPUs (AMD EPYC).", "Together these used 11 vCPU-minutes."]}}